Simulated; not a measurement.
{"formula": "AgScZrS4", "space_group": "Imma", "property": "infrared spectrum", "method": {"name": "r²SCAN, from the harmonic vibrations at Γ and the Born charges", "program": "dft", "known_error": "In our tests of r²SCAN on 200 measured infrared and Raman lines of 41 crystals, half of the frequencies were within 1.6% and nine in ten within 7%, soft ones worst, but no intensity was compared with a measurement."}, "notes": ["By symmetry, the optical modes are 5Ag + 2B1g + 4B2g + 4B3g, seen in Raman spectra alone; 8B1u + 6B2u + 6B3u, seen in infrared spectra alone; and 4Au, seen in neither.", "Only a few kinds of bond are examined in naming a mode's motion, so it may also stretch others.", "The lines are at their harmonic, transverse frequencies. Stability away from Γ wasn't calculated. Intensities are areas, averaged over directions and for a mole of the formula as it's written. A relative one has the largest as 100, and is null where symmetry forbids the line. Brackets give the direction of the field that is absorbed. Only the main shares of the kinetic energy are given.", "The remaining notes are on the crystal's structure and ground state.", "r²SCAN puts Cu's and Ag's filled d levels too high, so such a compound's gap is typically 0.6 to 1.1 eV too narrow, and can close."], "values": {"infrared_active_lines": 20, "strongest_line_cm-1": 152, "its_intensity_km_per_mol": 1147, "total_intensity_km_per_mol": 4777, "highest_polar_longitudinal_frequency_cm-1": 368, "lines": [{"frequency_cm-1": 64, "symmetry": "Au", "relative_intensity": null, "raman_active": false, "kinetic_energy": "Zr 74%, S 18%"}, {"frequency_cm-1": 64, "symmetry": "B3u (∥ a)", "relative_intensity": 3, "raman_active": false, "kinetic_energy": "Zr 62%, S 21%"}, {"frequency_cm-1": 77, "symmetry": "B3u (∥ a)", "relative_intensity": 3, "raman_active": false, "kinetic_energy": "Ag 47%, Zr 39%"}, {"frequency_cm-1": 78, "symmetry": "B3g", "relative_intensity": null, "raman_active": true, "kinetic_energy": "Ag 97%"}, {"frequency_cm-1": 78, "symmetry": "B2u (∥ b)", "relative_intensity": 0, "raman_active": false, "kinetic_energy": "S 28%, Ag 26%, Sc 24%"}, {"frequency_cm-1": 80, "symmetry": "Ag", "relative_intensity": null, "raman_active": true, "kinetic_energy": "Ag 97%"}, {"frequency_cm-1": 81, "symmetry": "B2u (∥ b)", "relative_intensity": 1, "raman_active": false, "kinetic_energy": "Ag 35%, S 32%, Sc 31%"}, {"frequency_cm-1": 81, "symmetry": "B1u (∥ c)", "relative_intensity": 0, "raman_active": false, "kinetic_energy": "Ag 58%, Zr 18%, S 15%"}, {"frequency_cm-1": 83, "symmetry": "B2g", "relative_intensity": null, "raman_active": true, "kinetic_energy": "Ag 96%"}, {"frequency_cm-1": 120, "symmetry": "Au", "relative_intensity": null, "raman_active": false, "kinetic_energy": "Sc 47%, S 34%, Zr 19%"}, {"frequency_cm-1": 122, "symmetry": "B1u (∥ c)", "relative_intensity": 6, "raman_active": false, "kinetic_energy": "Zr 46%, Sc 38%, S 15%"}, {"frequency_cm-1": 152, "symmetry": "B3u (∥ a)", "relative_intensity": 100, "raman_active": false, "kinetic_energy": "S 48%, Zr 38%", "motion": "stretches Zr–S"}, {"frequency_cm-1": 176, "symmetry": "B1u (∥ c)", "relative_intensity": 66, "raman_active": false, "kinetic_energy": "Zr 49%, S 27%, Sc 18%"}, {"frequency_cm-1": 197, "symmetry": "B2u (∥ b)", "relative_intensity": 1, "raman_active": false, "kinetic_energy": "S 48%, Zr 29%"}, {"frequency_cm-1": 199, "symmetry": "B3g", "relative_intensity": null, "raman_active": true, "kinetic_energy": "S 100%"}, {"frequency_cm-1": 201, "symmetry": "B3u (∥ a)", "relative_intensity": 2, "raman_active": false, "kinetic_energy": "S 72%, Zr 24%", "motion": "stretches Zr–S"}, {"frequency_cm-1": 206, "symmetry": "B2u (∥ b)", "relative_intensity": 74, "raman_active": false, "kinetic_energy": "Sc 56%, S 41%"}, {"frequency_cm-1": 207, "symmetry": "B1g", "relative_intensity": null, "raman_active": true, "kinetic_energy": "S 100%"}, {"frequency_cm-1": 216, "symmetry": "B1u (∥ c)", "relative_intensity": 37, "raman_active": false, "kinetic_energy": "S 60%, Sc 23%"}, {"frequency_cm-1": 219, "symmetry": "Au", "relative_intensity": null, "raman_active": false, "kinetic_energy": "S 64%, Sc 32%", "motion": "stretches Zr–S"}, {"frequency_cm-1": 220, "symmetry": "B2g", "relative_intensity": null, "raman_active": true, "kinetic_energy": "S 99%"}, {"frequency_cm-1": 224, "symmetry": "Ag", "relative_intensity": null, "raman_active": true, "kinetic_energy": "S 99%"}, {"frequency_cm-1": 228, "symmetry": "B3u (∥ a)", "relative_intensity": 27, "raman_active": false, "kinetic_energy": "S 56%, Sc 39%"}, {"frequency_cm-1": 230, "symmetry": "B2u (∥ b)", "relative_intensity": 30, "raman_active": false, "kinetic_energy": "S 55%, Sc 45%"}, {"frequency_cm-1": 237, "symmetry": "B1g", "relative_intensity": null, "raman_active": true, "kinetic_energy": "S 100%", "motion": "stretches Zr–S"}, {"frequency_cm-1": 253, "symmetry": "B1u (∥ c)", "relative_intensity": 2, "raman_active": false, "kinetic_energy": "S 88%", "motion": "stretches Zr–S"}, {"frequency_cm-1": 254, "symmetry": "Au", "relative_intensity": null, "raman_active": false, "kinetic_energy": "S 84%"}, {"frequency_cm-1": 263, "symmetry": "B1u (∥ c)", "relative_intensity": 12, "raman_active": false, "kinetic_energy": "Sc 51%, S 29%, Zr 20%"}, {"frequency_cm-1": 266, "symmetry": "B3g", "relative_intensity": null, "raman_active": true, "kinetic_energy": "S 100%"}, {"frequency_cm-1": 276, "symmetry": "B2g", "relative_intensity": null, "raman_active": true, "kinetic_energy": "S 98%"}, {"frequency_cm-1": 278, "symmetry": "Ag", "relative_intensity": null, "raman_active": true, "kinetic_energy": "S 99%", "motion": "stretches Zr–S"}, {"frequency_cm-1": 305, "symmetry": "B3g", "relative_intensity": null, "raman_active": true, "kinetic_energy": "S 98%", "motion": "stretches Ag–S"}, {"frequency_cm-1": 313, "symmetry": "Ag", "relative_intensity": null, "raman_active": true, "kinetic_energy": "S 98%", "motion": "stretches Ag–S"}, {"frequency_cm-1": 323, "symmetry": "B2u (∥ b)", "relative_intensity": 17, "raman_active": false, "kinetic_energy": "S 62%, Zr 21%, Sc 17%", "motion": "stretches Zr–S and Ag–S"}, {"frequency_cm-1": 332, "symmetry": "B2g", "relative_intensity": null, "raman_active": true, "kinetic_energy": "S 99%", "motion": "stretches Zr–S and Ag–S"}, {"frequency_cm-1": 332, "symmetry": "B1u (∥ c)", "relative_intensity": 16, "raman_active": false, "kinetic_energy": "S 62%, Sc 23%", "motion": "stretches Zr–S and Ag–S"}, {"frequency_cm-1": 341, "symmetry": "B3u (∥ a)", "relative_intensity": 18, "raman_active": false, "kinetic_energy": "S 58%, Sc 31%", "motion": "stretches Ag–S and Zr–S"}, {"frequency_cm-1": 359, "symmetry": "Ag", "relative_intensity": null, "raman_active": true, "kinetic_energy": "S 100%", "motion": "stretches Ag–S and Zr–S"}, {"frequency_cm-1": 362, "symmetry": "B1u (∥ c)", "relative_intensity": 0, "raman_active": false, "kinetic_energy": "S 69%, Sc 19%", "motion": "stretches Zr–S and Ag–S"}]}, "structure": {"cell": {"a": 7.589, "b": 7.593, "c": 10.738}, "sites": [["Ag", "4e", 0, 0.25, 0.6203], ["Sc", "4a", 0, 0, 0], ["Zr", "4c", 0.25, 0.25, 0.25], ["S", "8h", 0, 0.019, 0.2426], ["S", "8i", 0.2299, 0.25, 0.0121]], "relaxed_in": "r²SCAN", "starting_structure": "a calculated one from the Alexandria database"}, "ground_state": {"method": "r²SCAN", "program": "dft", "energy_above_hull_meV_per_atom": 0, "magnetic_order": "none"}, "notes_on_the_results": {"notes": ["The Born charges, as means over directions and each element's atoms, are 1.06 for Ag, 3.74 for Sc, 5.61 for Zr and −2.60 for S. A line's dipole needn't follow from the mean Born charges, since their principal values run from 2.33 to 5.85 for Sc, from 4.08 to 7.73 for Zr and from −3.40 to −1.91 for S."]}, "run_times": {"this_property": ["r²SCAN DFPT Γ-point phonons, permittivity and Born charges with their ground state (14 atoms, 4×4×4 k-mesh, 6×6×6 k-mesh for the density and further k-points of its own for the field's response): 94 s on 16 vCPUs (AMD EPYC)."]}}